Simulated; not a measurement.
{"formula": "Ba2LuO3Br", "space_group": "P4/nmm", "property": "refractive index and optical absorption", "method": {"name": "r²SCAN by independent particles, moved to HSE06's gap, without excitons, local fields, phonons or spin–orbit coupling", "program": "dft", "known_error": "In our tests on 54 crystals with direct gaps over 1.2 eV, it missed the refractive index measured below the gap by 3% on average, while Abbe numbers were about a quarter too high, and absorption near the edge was often only half the measured."}, "notes": ["r²SCAN puts lutetium's filled 4f level too high, so it may form the valence top here or mix into it, where a real crystal's doesn't.", "The remaining notes are on the crystal's structure and ground state.", "The gap in r²SCAN is typically 20 to 30% too narrow, by our tests."], "caution": "Some of these results are doubtful; see the notes after them.", "structure": {"origin_choice": 2, "cell": {"a": 4.352, "c": 15.318}, "sites": [["Ba", "2c", 0.25, 0.25, 0.0922], ["Ba", "2c", 0.25, 0.25, 0.3394], ["Lu", "2c", 0.25, 0.25, 0.7909], ["O", "2c", 0.25, 0.25, 0.9267], ["O", "4f", 0.75, 0.25, 0.2301], ["Br", "2c", 0.25, 0.25, 0.578]], "relaxed_in": "r²SCAN", "starting_structure": "a guess, made by putting other elements into another crystal's structure, and relaxing or resizing it with learned potentials"}, "values": {"refractive_index_at_long_wavelengths": 1.9, "electronic_permittivity": 3.62, "refractive_index_at_589_nm": 1.93, "refractive_index_at_589_nm_by_polarisation": {"across c": 1.92, "along c": 1.96}, "birefringence_at_long_wavelengths": 0.038, "birefringence_at_589_nm": 0.041, "abbe_number": 42, "onset_of_direct_absorption_at_1_per_μm_eV": 5.8, "onset_above_band_gap_eV": 0.92, "onset_of_direct_absorption_at_10_per_μm_eV": 6.4, "direct_absorption_at_589_nm_per_μm": 0, "efficiency_of_an_ideal_solar_cell_0.5_μm_thick_by_direct_absorption_percent": 0.0}, "ground_state": {"method": "r²SCAN", "program": "dft", "energy_above_hull_meV_per_atom": 0, "magnetic_order": "none"}, "notes_on_the_results": {"notes": ["Every transition is moved up by 1.23 eV, which makes the least direct gap 4.88 eV, as in HSE06. That is also its band gap.", "The transition across r²SCAN's least direct gap, at Γ, is forbidden or nearly so: its Kane energy 2|p|²/m is under 0.01 eV. The first transition at that point whose mean Kane energy is 1 eV or more lies 1.31 eV higher.", "Direct absorption that is under 1 per μm, but can still matter in a thick piece, begins at the least direct gap of 4.88 eV.", "Some polarisation reaches 1 per μm at 5.78 eV, and at 5.95 eV all of them do, a spread of 0.17 eV. By axis, it is first reached at 5.78 eV across c and 5.95 eV along c.", "Up to 12 eV, the mean ε₂, smoothed by 0.1 eV, has a peak of 7.1 at 8.7 eV.", "Spin–orbit coupling, which is left out, narrows the least direct gap by 0.09 eV, and may move the onsets by as much.", "The onsets share the error of HSE06's gap. In our tests on crystals other than halides to which it gave 4 to 6 eV, HSE06 missed 14 measured band gaps by 0.4 eV on average, nearly always too narrow, and 28 edges of absorption by as much, either way."]}, "run_times": {"this_property": ["HSE06 single point with band energies (14 atoms, 18 k-points, bands at 2 k-points): 7 s on 16 vCPUs (AMD EPYC).", "r²SCAN single point with independent-particle optics (14 atoms, 64 k-points, 16-point k-mesh for the optics, 156 bands, k·p interpolation between the k-points): 1.7 min on 4 vCPUs (Intel Xeon).", "r²SCAN single point with independent-particle optics (14 atoms, 64 k-points, 1 k-point for the optics, 60 empty bands): 29 s on 4 vCPUs (Intel Xeon).", "Together these used 11 vCPU-minutes."]}}